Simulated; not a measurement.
{"material": "a (110) superlattice of rutile TiO₂ and ZrO₂, with 2 and 1 planes of cations in turn, stress-free", "wanted": "its permittivity, soft modes and gap, as a capacitor's dielectric", "series": ["a (110) superlattice of rutile TiO₂ and another oxide, with 2 and 1 planes of cations in turn, stress-free: that oxide changes", "a (110) superlattice of rutile TiO₂ and ZrO₂, stress-free: the number of planes of each changes", "a (hkl) superlattice of rutile TiO₂ and ZrO₂, with 2 and 1 planes of cations in turn, stress-free: the layers' plane changes"], "method": "Plane-wave PAW DFT in VASP 6.6.1 (a patched build, r10 and r13), at 0 K and without spin, in a neutral periodic cell, Ti₈Zr₄O₂₄. It has a cutoff of 600 eV, mostly the GW potentials, a correction for Pulay stress, and 12 k-points, moved a quarter of a step off Γ. The learned potential PET-MAD searched for distortions from 34 shaken starts, and PBEsol relaxed its lowest 3 minima and went on from the lowest. Each functional relaxed the atoms and the lattice itself, and went on downhill wherever a vibration at Γ was unstable, alone or with a strain, whose stiffness was taken from the learned potential. So only distortions with this cell's period were tried. Force constants are by central differences: along all 105 directions in PBEsol, and along the soft and polar ones (18 in r²SCAN+rVV10 and 22 in the LDA) in the others, with PBEsol's between the rest. Optical permittivities and Born charges are by perturbation theory, which VASP doesn't have for meta-GGAs. So each permittivity that is labelled r²SCAN+rVV10 has that functional's structure and forces, but PBEsol's optical part and Born charges on that structure. For fields of 1 MV/cm, the atoms are relaxed at fixed strain under the field's forces on their zero-field Born charges, with the symmetry that the field leaves. Gaps are on a finer mesh through Γ. A hybrid's is for the r²SCAN+rVV10 structure, as PBEsol's gap there plus the hybrid's change from it on a coarse mesh. The dielectric-dependent hybrid is PBE0 with its share of exact exchange set to 1 over PBEsol's mean optical permittivity there. In the LDA the force constants and the relaxations in a field have a real-space grid twice as fine as the structure's, since the force on Zr is sensitive to it.", "definitions": "Permittivities are relative and at fixed strain, for one domain with classical ions at 0 K, and have no part from moving walls, hopping defects or carriers. a, b and c are the conventional axes of the ideal rutile structure, as this cell deforms them. Where it shears them, values along a, b and c are along the three perpendicular directions that lie nearest to them. A mean is a third of the trace. A numerical range is for every force constant being 0.1 eV/Å² stiffer or softer, and a permittivity is given as over a value where a direction that carries a dipole is too flat to resolve. The permittivity between two fields is the change in electric displacement over the change in field, each applied to the relaxed cell. An axis's soft mode is the lowest transverse vibration that gives at least a tenth of the ions' permittivity along it, or else the one that gives most. Where several give about a tenth, a slight change in the forces can change which that is. A negative frequency is an imaginary one. A polar distortion is one that allows a polarisation which the ions on their ideal sites wouldn't, and may be only a dopant's off-centring. Shifts are from the nearest ideal sites, less the anions' mean shift. Their polarisation has no part from the electrons, and includes that of the atoms that move around a dopant or vacancy, which isn't ferroelectricity. Space groups hold within 0.012 Å, and coordinations are Hoppe's effective ones. A cell's framework is the bonds of the cations on Ti's sites, up to 1.3 times each one's mean length. The cell counts as its phase while it keeps most of the ideal framework's bonds, gains few others, and keeps roughly its shape, so it may be tilted, distorted, or rebuilt around a dopant.", "known_errors": ["Against measurements, where the first method is judged by marks that were set beforehand. In these checks alone, a cell with any polar distortion counts as having a 1/ε of 0, since none of the measured crystals is ferroelectric.", "1/ε of rutile, anatase, SnO₂ and GeO₂ at room temperature, in r²SCAN+rVV10, PBEsol and the LDA: 7 values are off by a mean 27%, 31% and 21%, or with signs −23%, −31% and −19% (mark 20%). That misses.", "1/ε of rutile, titanates and BaZrO₃ under 50 K, in r²SCAN+rVV10, PBEsol and the LDA: 6 values are off by a mean 32%, 49% and 31%, or with signs −27%, −49% and −2.7% (mark 20%). That misses.", "1/ε between undoped oxides or their axes, in r²SCAN+rVV10, PBEsol and the LDA: 20 changes are off by 23%, 24% and 26% of their mean size (mark 50%); the sign is right in 20, 20 and 20 of 20 (mark 80%). That passes. Scored again afterwards, with each polar cell's own permittivity: 20 changes are off by 24%, 26% and 26% of their mean size; the sign is right in 20, 19 and 20 of 20.", "SrTiO₃'s permittivity between ±1 MV/cm at room temperature, from a fit that is probably extrapolated, and which of two directions in rutile a field lowers more, in r²SCAN+rVV10, PBEsol and the LDA: 1 value is off by 39%, 54% and 17%, or with signs 39%, 54% and 17% (mark 30%); the sign is right in 1, 1 and 1 of 1 (mark 100%). That misses.", "Undoped oxides' soft modes at room temperature, in r²SCAN+rVV10, PBEsol and the LDA: 11 values are off by a mean 17%, 27% and 15%, or with signs −14%, −27% and −9% (mark 15%). That misses.", "Undoped oxides' lattice constants at room temperature, in r²SCAN+rVV10, PBEsol and the LDA: 12 values are off by a mean 0.2%, 0.3% and 1.2%, or with signs −0.2%, −0.3% and −1.2% (mark 0.5%). That passes.", "Undoped oxides' optical permittivity, which for the first method is PBEsol's on its structure, in r²SCAN+rVV10, PBEsol and the LDA: 7 values are off by a mean 15%, 16% and 15%, or with signs 15%, 16% and 15% (mark 10%). That misses.", "Undoped oxides' gaps, mostly optical ones, in HSE06, the dielectric-dependent hybrid, r²SCAN+rVV10, PBEsol and the LDA: 18 values are off by a mean 8%, 6%, 29%, 42% and 40%, or with signs −2.6%, 3.0%, −29%, −42% and −40% (mark 10%); 11 changes are off by 38%, 20%, 38%, 48% and 43% of their mean size (mark 50%); the sign is right in 10, 11, 10, 9 and 10 of 11 (mark 80%). That passes.", "No superlattice has a check against measurements.", "Undoped rutile TiO₂ is much too soft here. Its permittivity in r²SCAN+rVV10 is about 270 along a and 440 along c, against a measured 90 and 167 at room temperature, and 115 and 251 at 4 K (Samara and Peercy). So it probably turns polar too readily with strain or dopants. In PBEsol even the stress-free crystal distorts, by its vibration at (½, ½, ¼), which the real one doesn't.", "A ferroelectric cell's permittivity is that of one frozen domain. So a dopant or strain that makes it more polar can lower it here, and yet raise it at room temperature, by bringing the Curie point nearer. No such permittivity has a check against measurements.", "A finer k-mesh moved a soft mode's force constant by up to 0.1 eV/Å² in rutile, anatase and SrTiO₃, which is about 3% of a permittivity of 100, and 30% of one of 1,000. Equivalent axes can differ by as much. Four cases were repeated whole on finer meshes, which moved their gaps by under 1%.", "In the first 63 repeats in Quantum ESPRESSO, with other potentials, PBEsol's 1/ε differed by a median 3%. Soft crystals differed more: KTaO₃'s permittivity was about 330 here and 2,500 there, and BaO's 109 and 75.", "The learned potential slightly favours polar forms. Of the first 135 cells that were searched again from another seed, two ended lower, by 1 and 4 meV per formula unit. "], "static_permittivity_normal_to_the_layers": {"r²SCAN+rVV10": 74.0, "PBEsol": 81.2, "LDA": 81.8}, "static_permittivity_along_a_b_c": {"r²SCAN+rVV10": [49.5, 54.3, 110], "PBEsol": [52.4, 58.5, 111], "LDA": [55.7, 63.7, 126]}, "mean_static_permittivity": {"r²SCAN+rVV10": 71.3, "PBEsol": 73.8, "LDA": 81.7}, "principal_static_permittivities": {"r²SCAN+rVV10": [25.9, 73.1, 115], "PBEsol": [26.0, 79.9, 116], "LDA": [29.1, 80.7, 135]}, "optical_permittivity_along_a_b_c": {"PBEsol on the r²SCAN+rVV10 structure": [5.92, 5.87, 7.01], "PBEsol": [5.86, 5.8, 6.95], "LDA": [6.01, 5.97, 7.07]}, "normal to the layers": {"static_permittivity's_numerical_range": {"r²SCAN+rVV10": [71.7, 76.5], "PBEsol": [78.4, 84.5], "LDA": [78.3, 85.7]}, "permittivity_between_fields_of_±1_MV_per_cm": {"r²SCAN+rVV10": 72.9, "PBEsol": 80.5, "LDA": 79.4}, "polarisation_gained_in_each_field_uC_per_cm2": {"r²SCAN+rVV10": [6.37, 6.37], "PBEsol": [7.04, 7.04], "LDA": [6.94, 6.94]}, "energy_stored_in_each_field_J_per_cm3": {"r²SCAN+rVV10": [3.15, 3.15], "PBEsol": [3.48, 3.48], "LDA": [3.41, 3.41]}}, "soft_mode_along_a_b_c_per_cm": {"r²SCAN+rVV10": [152, 152, 89], "PBEsol": [143, 143, 89], "LDA": [137, 137, 67]}, "its_share_of_the_ions'_permittivity": {"r²SCAN+rVV10": [0.36, 0.47, 0.16], "PBEsol": [0.46, 0.56, 0.15], "LDA": [0.53, 0.56, 0.15]}, "the_cell's_lowest_and_highest_optical_vibration_per_cm": {"PBEsol": [50, 826]}, "gap_eV": {"r²SCAN+rVV10": 2.61, "PBEsol": 2.24, "LDA": 2.17, "HSE06": 3.81, "dielectric-dependent hybrid": 3.7}, "dielectric-dependent_hybrid's_share_of_exact_exchange": 0.16, "space_group": {"r²SCAN+rVV10": "P-1", "PBEsol": "P-1", "LDA": "P-1"}, "a_b_c_A": {"r²SCAN+rVV10": [4.699, 4.714, 3.078], "PBEsol": [4.708, 4.721, 3.068], "LDA": [4.658, 4.673, 3.047]}, "angles_deg": {"r²SCAN+rVV10": [89.6, 90.4, 91.6], "PBEsol": [89.6, 90.5, 91.8], "LDA": [89.6, 90.4, 91.4]}, "volume_per_formula_unit_A3": {"r²SCAN+rVV10": 34.07, "PBEsol": 34.07, "LDA": 33.15}, "mean_polar_shift_of_Ti_along_a_b_c_A": {"r²SCAN+rVV10": [0.0, 0.0, 0.0], "PBEsol": [0.0, 0.0, 0.0], "LDA": [0.0, 0.0, 0.0]}, "what_explains_them_in_r²SCAN+rVV10": {"by_element": {"Ti": {"mean_bond_A": 1.947, "shortest_bond_A": 1.818, "coordination": 5.2, "largest_shift_A": 0.24, "mean_PBEsol_born_charge_along_a_b_c_e": [5.32, 5.19, 6.91]}, "Zr": {"mean_bond_A": 2.059, "shortest_bond_A": 2.032, "coordination": 6.0, "largest_shift_A": 0.0, "mean_PBEsol_born_charge_along_a_b_c_e": [6.0, 6.13, 6.41]}, "O": {"largest_shift_A": 0.12, "mean_PBEsol_born_charge_along_a_b_c_e": [-2.77, -2.75, -3.37]}}, "framework's_bonds": {"ideal": 72, "lost": 0, "new": 0}, "valence_edge": {"over_the_mean_potential_at_the_oxygen_cores_eV": 122.6, "elements'_shares": {"O": 0.99}}, "conduction_edge": {"over_the_mean_potential_at_the_oxygen_cores_eV": 125.2, "elements'_shares": {"Ti": 0.92, "O": 0.05}}}, "changes": {"from": "rutile TiO₂, stress-free", "1000 over the mean static permittivity": {"r²SCAN+rVV10": 10.9, "PBEsol": 11.4, "LDA": 8.1, "methods_agree_on_the_sign": "yes"}, "the gap, in eV": {"r²SCAN+rVV10": 0.4, "PBEsol": 0.37, "LDA": 0.33, "HSE06": 0.41, "dielectric-dependent hybrid": 0.7, "methods_agree_on_the_sign": "yes"}}, "r²SCAN+rVV10_structure": {"cell_A": [[-0.021, 0.019, 6.156], [4.763, -4.778, -0.031], [9.333, 4.584, -0.017]], "fractional_positions": {"Ti": "0.2474 0.4625 0.0058; 0.7474 0.4625 0.0058; 0.0191 0.9737 0.0054; 0.5191 0.9737 0.0054; 0.2526 0.8708 0.3275; 0.7526 0.8708 0.3275; 0.9809 0.3596 0.3279; 0.4809 0.3596 0.3279", "Zr": "0.2500 0.1667 0.6667; 0.7500 0.1667 0.6667; 0.0000 0.6667 0.6667; 0.5000 0.6667 0.6667", "O": "0.9987 0.4306 0.1328; 0.2438 0.1934 0.0051; 0.2533 0.8084 0.0042; 0.4987 0.4306 0.1328; 0.7438 0.1934 0.0051; 0.7533 0.8084 0.0042; 0.2562 0.1399 0.3282; 0.7562 0.1399 0.3282; 0.0013 0.9027 0.2005; 0.0015 0.7808 0.4517; 0.2467 0.5249 0.3292; 0.5013 0.9027 0.2005; 0.5015 0.7808 0.4517; 0.7467 0.5249 0.3292; 0.9999 0.2349 0.5259; 0.0001 0.0984 0.8075; 0.2484 0.4710 0.6638; 0.4999 0.2349 0.5259; 0.5001 0.0984 0.8075; 0.7484 0.4710 0.6638; 0.2516 0.8623 0.6695; 0.7516 0.8623 0.6695; 0.9985 0.5526 0.8817; 0.4985 0.5526 0.8817"}}, "run_times": ["a search with the learned potential PET-MAD (36 atoms): 156 s on 16 vCPUs (Intel Xeon).", "PBEsol relaxation in VASP, 4 runs (36 atoms): 202 to 862 s each on 32 vCPUs (AMD EPYC).", "PBEsol forces on displaced atoms in VASP, 5 runs (36 atoms): 1,037 to 1,664 s each on 32 vCPUs (AMD EPYC).", "r²SCAN+rVV10 relaxation in VASP, 2 runs (36 atoms): 736 to 1,871 s each on 32 vCPUs (AMD EPYC).", "PBEsol permittivity and Born charges by perturbation theory in VASP, 2 runs (36 atoms): 2,154 to 3,008 s each on 32 vCPUs (AMD EPYC).", "r²SCAN+rVV10 forces on displaced atoms in VASP, 4 runs (36 atoms): 1,203 to 1,968 s each on 32 vCPUs (AMD EPYC).", "LDA relaxation in VASP (36 atoms): 500 s on 32 vCPUs (AMD EPYC).", "LDA forces on displaced atoms in VASP, 6 runs (36 atoms): 255 to 1,545 s each on 32 vCPUs (AMD EPYC, Intel Xeon).", "r²SCAN+rVV10 relaxation under constant forces in VASP (36 atoms): 1,126 s on 32 vCPUs (Intel Xeon).", "r²SCAN+rVV10 levels on a fine mesh in VASP (36 atoms): 295 s on 32 vCPUs (Intel Xeon).", "PBEsol relaxation under constant forces in VASP (36 atoms): 429 s on 32 vCPUs (AMD EPYC).", "PBEsol levels on a fine mesh in VASP, 2 runs (36 atoms): 158 to 212 s each on 32 vCPUs (AMD EPYC, Intel Xeon).", "LDA permittivity and Born charges by perturbation theory in VASP (36 atoms): 1,630 s on 32 vCPUs (AMD EPYC).", "LDA relaxation under constant forces in VASP (36 atoms): 595 s on 32 vCPUs (AMD EPYC).", "LDA levels on a fine mesh in VASP (36 atoms): 237 s on 32 vCPUs (AMD EPYC).", "HSE06 single point in VASP (36 atoms): 936 s on 32 vCPUs (AMD EPYC).", "dielectric-dependent hybrid single point in VASP (36 atoms): 744 s on 32 vCPUs (Intel Xeon)."]}